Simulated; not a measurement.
{"formula": "BaBiO3", "space_group": "C2/m", "property": "optical response and colour of a metal", "method": {"name": "r²SCAN", "program": "dft", "known_error": "In our tests on 21 metals, its reflectance near 633 nm missed the measured one by 4 percentage points in the median, but by 19 to 28 in copper, TiN and AuAl₂, and in an earlier test by 38 in VN."}, "notes": ["The spectrum is that of independent particles, without local fields or spin–orbit coupling. The free electrons' damping isn't calculated, but taken as 0.1 eV. The transitions between bands are smeared by 0.1 eV, and their lifetimes, which would smooth peaks and dips, are left out.", "A reflectance is a flat surface's at normal incidence, and the colour is that of its mirror reflection in daylight. They and ε are means over polarisations. The film is free-standing and has that mean ε, and the sunlight is AM1.5G. The sphere is far smaller than the wavelength, and a value for a range is a mean over photon energy. The dip is the lowest clear local minimum from 390 to 750 nm, and its place is only rough.", "The lowest plasmon is taken as the first energy at which ε₁ rises through zero with an ε₂ under 2, or under 5 if that zero is sharp. The strongest peak of energy loss can lie far higher.", "The remaining notes are on the crystal's structure and ground state.", "A crystal with this formula and space group has been made, but this one began from another, predicted structure, and needn't have the same arrangement of atoms."], "caution": "The crystal's structure or ground state is in some doubt; see the notes after the results.", "values": {"unscreened_plasma_energy_of_free_electrons_eV": 2.31, "least_unscreened_plasma_energy_over_polarisations_eV": 0.17, "polarisation_of_plasmon_and_onset": "in the direction in which the crystal conducts best", "lowest_plasmon_eV": 1.49, "interband_onset_eV": 0.66, "width_of_clear_window_above_plasmon_eV": 0.0, "reflectance_percent": {"450 nm": 12, "550 nm": 14, "633 nm": 25, "650 nm": 24}, "permittivity_at_633_nm": {"ε1": 1.6, "ε2": 5.3}, "dip_in_reflectance": {"wavelength_nm": 440, "reflectance_percent": 11}, "interband_ε2": {"0.5 eV": 0.04, "0.75 eV": 1.7, "1 eV": 2.4, "1.25 eV": 2.7, "1.5 eV": 4.2, "2 eV": 4.3, "3 eV": 1.4, "5 eV": 2.5}, "colour_CIELAB": {"L*": 48, "a*": 15, "b*": 11, "C*": 18}, "sunlight_absorbed_by_an_opaque_piece_percent": 74, "daylight_through_a_10_nm_film_percent": 75, "width_of_hyperbolic_range_eV": 1.05, "absorption_of_a_small_sphere_in_water_um2_per_um3": {"400 to 700 nm": 13, "700 to 1350 nm": 12}, "mean_interband_ε2_from_800_to_2500_nm": 2.3}, "structure": {"cell": {"a": 26.135, "b": 4.363, "c": 6.095, "beta": 102.37}, "sites": [["Ba", "4i", 0.3193, 0, 0.0314], ["Ba", "4i", 0.4378, 0, 0.6929], ["Bi", "4i", 0.0598, 0, 0.8033], ["Bi", "4i", 0.1853, 0, 0.4838], ["O", "2a", 0, 0, 0], ["O", "2c", 0, 0, 0.5], ["O", "4i", 0.1101, 0, 0.5689], ["O", "4i", 0.1179, 0, 0.0906], ["O", "4i", 0.2217, 0, 0.82], ["O", "4i", 0.3241, 0, 0.5575], ["O", "4i", 0.4444, 0, 0.2055]], "relaxed_in": "r²SCAN", "starting_structure": "a calculated one from the Open Quantum Materials Database"}, "ground_state": {"method": "r²SCAN", "program": "dft", "energy_above_hull_meV_per_atom": 45, "magnetic_order": "none"}, "notes_on_the_results": {"notes": ["The free electrons' plasma energy is 2.31 eV (3.6 along b, 1.8 along c and 0.2 perpendicular to the bc plane). The plasmon is given for light polarised in the direction in which the crystal conducts best. With the transitions between bands, the lowest plasmon lies at 1.49 eV, where that polarisation's ε₁ rises through zero and ε₂, with the free electrons' part, is 1.4.", "Up to 8 eV, the mean ε₂ of the transitions between bands has a local peak of 5.8 at 1.9 eV. For light polarised in the direction in which the crystal conducts best, the ε₂ of the transitions between bands first reaches 1 at 0.66 eV. It is over 1 at the plasmon, so no clear window, in which it would stay under 1, opens there.", "At 633 nm, by axis, ε is −2.2 + 11i at 24° from a, 3.0 + 1.9i along b and 4.2 + 3.1i at 12° from c. Depending on the polarisation, the reflectance runs from 12 to 48%, a contrast of 36 points.", "Between 0.5 and 5 eV, a small sphere of it in water absorbs with its most prominent peak at 2.08 eV, where its cross-section for each volume is 24 μm² per μm³ and ε is −1.9 + 3.8i for the polarisation that absorbs most. The sphere's plasmon needs ε₁ near −3.5 and a small ε₂.", "From 0.3 eV, the lowest energy that is looked at, to 1.35 eV the crystal is hyperbolic: ε₁ is negative for one polarisation and positive for another, and in both larger in size than ε₂. The loss matters least at 0.56 eV, where ε is −32 + 7.1i along b and 10 + 0.44i nearly perpendicular to the bc plane. Its upper end is set by the negative ε₁, and just beyond it ε is −1.6 + 1.6i along b.", "The remaining notes are on the crystal's structure and ground state.", "The crystal lies 45 meV per atom above another structure of this formula, a measured one (COD 2100570) in space group C2/m too but with its atoms arranged differently.", "By the formula's charges, its Bi has a partly filled s shell, so in the real crystal those ions may split into two valences and open a gap. In our tests BaBiO₃, SrBiO₃ and BiO₂ were metals with one Bi site, but had gaps in lower forms with two."]}, "run_times": {"this_property": ["r²SCAN single point with independent-particle optics (20 atoms, 192 k-points, 96-point k-mesh for the optics, 208 bands, k·p interpolation between the k-points): 64 s on 16 vCPUs (AMD EPYC)."]}}